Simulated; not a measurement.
{"formula": "Ba4PuNb3O12", "space_group": "Im-3m", "property": "band gap", "method": {"name": "HSE06, without phonons or spin–orbit coupling", "program": "dft"}, "notes": ["HSE06 exaggerates a metal's splitting of the spins, and can make a half-metal of one that really has no such gap, or no moments.", "The calculation keeps the crystal's symmetry, so it could miss a gap that needs orbitals or charges to order, or atoms to pair.", "Spin–orbit coupling, which is left out, can open a gap in a partly filled 4d or 5d shell.", "The remaining notes are on the crystal's structure and ground state.", "A partly filled 5f shell has several states in r²SCAN, and a calculation can end in one that is up to 0.1 eV per atom above the lowest, with another gap and another ranking of the magnetic orders.", "r²SCAN puts the filled 5f levels of plutonium too high and the empty ones too low, which can close a gap, and then makes its magnetic order unreliable.", "Without a U, r²SCAN can turn an insulating oxide or halide with moments into a metal.", "r²SCAN can give a metal moments that are too large, or that the real one lacks, and can choose the wrong order."], "caution": "Some of these results are doubtful; see the notes after them.", "values": {"band_gap_eV": 0.0, "gap_of_one_spin_eV": 4.2}, "structure": {"cell": {"a": 8.399}, "sites": [["Ba", "8c", 0.25, 0.25, 0.25], ["Pu", "2a", 0, 0, 0], ["Nb", "6b", 0, 0.5, 0.5], ["O", "12d", 0.25, 0, 0.5], ["O", "12e", 0.2661, 0, 0]], "relaxed_in": "r²SCAN", "starting_structure": "a calculated one from the Alexandria database"}, "ground_state": {"method": "r²SCAN", "program": "dft", "energy_above_hull_meV_per_atom": 43, "band_gap_eV": 0.0, "band_gap_with_spin_orbit_eV": 0.0, "magnetic_order": "ferromagnetic", "kind_of_order_is_decided_in_this_method": false}, "notes_on_the_results": {"notes": ["It is a half-metal in HSE06: the minority spin has a gap of 4.20 eV, with the Fermi level about 3.9 eV above the gap's lower edge.", "In r²SCAN it isn't a half-metal.", "The remaining notes are on the crystal's structure and ground state.", "The ground state's moments on plutonium are the spins alone, without the orbital moments that spin–orbit coupling brings. The real moments on plutonium, and their order, may be quite different, or they may vanish.", "A distortion to a lower symmetry strains the crystal by up to 0.7% and shifts atoms by up to 0.02 Å, which is averaged out in the structure that is given."], "on_the_method": {"known_error": "In our tests HSE06 and r²SCAN disagreed on which magnets are half-metals, as on Co₂MnSi and Co₂FeSi, and we have no test of one spin's gap against measurement."}}, "run_times": {"this_property": ["HSE06 single point with band energies (20 atoms, 4×4×4 k-mesh, bands at 4 k-points, spin-polarised): 12 min on 16 vCPUs (Intel Xeon).", "HSE06 single point with band energies (20 atoms, 4×4×4 k-mesh, bands at 4 k-points, spin-polarised): 4.5 min on 32 vCPUs (Intel Xeon).", "PBEsol+U single point, 3 runs (20 atoms, 2×2×2 k-mesh, spin-polarised): 15 to 28 s each on 4 vCPUs (Intel Xeon), summing to 61 s.", "PBEsol+U search for the lowest filling of the orbitals (20 atoms, 2×2×2 k-mesh, spin-polarised, light settings): 3.4 min on 4 vCPUs (Intel Xeon).", "Together these used 6.0 vCPU-hours."]}}